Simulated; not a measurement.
{"formula": "Fe3P", "space_group": "I-4", "property": "the elastic constants, and the bulk, shear and Young's moduli, in a hybrid", "method": {"name": "small strains in a hybrid, starting from the crystal as relaxed in r²SCANh", "program": "dft", "run_in": "r²SCANh", "as_run": ["There are no elastic constants in r²SCANh. A strained cell's energy doesn't fit a stress that is linear in the strain, as happens near an instability. That was in r²SCAN at r²SCANh's lattice, where the cells are first relaxed, so none was run in r²SCANh."], "in_general": "The crystal is strained slightly along each independent direction, in the hybrid that relaxed it and its own magnetic order. Each cell's atoms are relaxed on a coarse k-mesh, and r²SCAN's change of stress on a fine one corrects for that, except in a magnetic or correlated insulator, or where a strain nearly closes r²SCAN's gap. The moduli are Hill's means at 0 K. The DFT code relaxes the crystal and each strained cell's atoms, and gives the stresses. Our own scripts combine them and fit the constants."}, "values": {"bulk_modulus_in_GPa": null, "shear_modulus_in_GPa": null, "Young's_modulus_in_GPa": null}, "structure": {"cell": {"a": 9.178, "c": 4.459}, "sites": [["Fe", "8g", 0.0115, 0.1456, 0.2446], ["Fe", "8g", 0.0856, 0.5979, 0.0166], ["Fe", "8g", 0.1896, 0.709, 0.4829], ["P", "8g", 0.0229, 0.2082, 0.7401]], "relaxed_in": "r²SCANh", "starting_structure": "a calculated one from the Materials Project"}, "notes_on_the_results": {"notes": ["There are no elastic constants in r²SCANh. A strained cell's energy doesn't fit a stress that is linear in the strain, as happens near an instability. That was in r²SCAN at r²SCANh's lattice, where the cells are first relaxed, so none was run in r²SCANh."]}, "run_times": {"this_calculation": ["r²SCAN relaxation in a fixed cell for the elastic constants, 5 runs (16 atoms, 10×10×10 k-mesh, spin-polarised): from 8.7 min (9 steps) to 4.4 h (19 steps) on 16 vCPUs, summing to 6.2 h."]}}